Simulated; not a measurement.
{"formula": "Tl2FeSbF6", "space_group": "P2_1/m", "property": "electric field gradients and quadrupole couplings", "method": {"name": "r²SCAN+U+rVV10 (U = 2.5 eV on Fe)", "program": "dft", "known_error": "In our tests on 74 crystals, none a known magnet or with a U, 83 quadrupole couplings lay typically 10% from the measured ones, but small ones can be far off, and in four salts with nearly degenerate d orbitals Fe's Mössbauer splittings were mostly 1.6 to 3 times too large."}, "notes": ["The gradients are for atoms at rest. Vzz is the tensor's principal value of largest size. A coupling is the size of eQVzz/h, for the isotope's tabulated quadrupole moment Q (Stone, IAEA, INDC(NDS)-0833, 2021). A site's number counts its element's sites in the structure's order.", "Spin–orbit coupling is left out, which can move the gradients at and beside Tl and Sb. In our tests it moved some heavy elements' by next to nothing, and Bi's in Bi₂Se₃ by over half.", "We haven't compared a gradient at Tl with measurement, so the known error doesn't cover it.", "The gradients are those of the magnetic state, whose order, uneven filling of the orbitals or slight distortion can give a site a gradient or an asymmetry that the structure's symmetry forbids. Where it makes a site's atoms differ, the largest is given. An NQR line leaves out the hyperfine field of that order, which would split it.", "The remaining notes are on the crystal's structure and ground state.", "In our tests on five chlorides and bromides, the gap in r²SCAN with a U was up to 1.5 eV too narrow. We have tested no fluoride, whose gap may be several eV too narrow.", "r²SCAN+U+rVV10 can choose the wrong magnetic order, or give one to a crystal that really has none.", "With a U, an order of the d orbitals can distort a crystal far more than it really does."], "caution": "Some of these results are doubtful; see the notes after them.", "values": {"sites": {"Tl": {"Vzz_1e21_V_per_m2": 7.62, "asymmetry": 0.97}, "Fe": {"Vzz_1e21_V_per_m2": 15.1, "asymmetry": 0.13}, "Sb": {"Vzz_1e21_V_per_m2": -62.6, "asymmetry": 0.05, "Vzz_axis": "along b", "isotope": "121Sb", "quadrupole_coupling_size_MHz": 822, "highest_NQR_line_MHz": 247}, "F1": {"Vzz_1e21_V_per_m2": 7.06, "asymmetry": 0.02}, "F2": {"Vzz_1e21_V_per_m2": 8.26, "asymmetry": 0.18}, "F3": {"Vzz_1e21_V_per_m2": 7.83, "asymmetry": 0.08}, "F4": {"Vzz_1e21_V_per_m2": 8.03, "asymmetry": 0.1}, "F5": {"Vzz_1e21_V_per_m2": 3.56, "asymmetry": 0.48}}}, "structure": {"cell": {"a": 5.61, "b": 10.141, "c": 6.086, "beta": 90.16}, "sites": [["Tl", "4f", 0.2406, 0.0023, 0.2526], ["Fe", "2e", 0.7321, 0.25, 0.314], ["Sb", "2e", 0.2299, 0.25, 0.8085], ["F", "2e", 0.0631, 0.25, 0.4815], ["F", "2e", 0.4188, 0.25, 0.123], ["F", "2e", 0.5668, 0.25, 0.6368], ["F", "2e", 0.9065, 0.25, 0.0121], ["F", "4f", 0.2889, 0.5561, 0.6637]], "relaxed_in": "r²SCAN+U+rVV10 (U = 2.5 eV on Fe)", "starting_structure": "a calculated one from the Alexandria database"}, "ground_state": {"method": "r²SCAN+U+rVV10", "program": "dft", "energy_above_hull_meV_per_atom": 179, "magnetic_order": "antiferromagnetic"}, "notes_on_the_results": {"notes": ["By Löwdin's projections, Sb's p orbital along the axis of Vzz holds 1.00 electrons, and the two across it 0.43 each on average. These counts move charge from anions to cations, so they compare only between sites with like neighbours, and to about 0.03 electron. In our tests such counts followed large changes of a gradient, but not always those of about 10%.", "Where the asymmetry is near 1, Vzz's sign and axis say little.", "The remaining notes are on the crystal's structure and ground state.", "The crystal's relaxation began in space group Pmmn with 20 atoms in the primitive cell, and didn't keep that symmetry.", "The electrons with a U may settle in several states, and this is the lowest that a search found in this cell."]}, "run_times": {"this_property": ["r²SCAN+U+rVV10 single point with electric field gradients (40 atoms, 60 k-points, spin-polarised): 7.7 min on 16 vCPUs (Intel Xeon).", "r²SCAN+U+rVV10 single point (40 atoms, 60 k-points, spin-polarised): 4.9 min on 16 vCPUs (Intel Xeon).", "Together these used 3.4 vCPU-hours."]}}